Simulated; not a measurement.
{"formula": "KLiFeCl4", "space_group": "P2_1", "property": "magnetic ground state among collinear orders", "method": {"name": "r²SCAN+U+rVV10 (U = 2.5 eV on Fe)", "program": "dft", "known_error": "On oxides and halides with a U in our tests, it told rightly whether a magnet has a net moment or is an antiferromagnet in 158 of 184, missed measured ordered moments by 0.3 μB on average, and gave an order to 10 of 11 that really have none. Its competing phases and elements may have used any of our builds. Put on one zero, their energies agreed within 0.13 meV per atom in nine of ten, but about one magnetic run in fifty ended in another state."}, "notes": ["The moments are spins alone, and a site's is that within a sphere whose radius is about 0.4 of its atom's shortest bond.", "A label such as Cl3 counts that element's sites, in the structure's order.", "In our tests on five chlorides and bromides, the gap in r²SCAN with a U was up to 1.5 eV too narrow.", "With a U, an order of the d orbitals can distort a crystal far more than it really does."], "caution": "Some of these results are doubtful; see the notes after them.", "values": {"magnetic_order": "antiferromagnetic", "kind_of_order_is_decided_in_this_method": true, "net_moment_μB_per_formula_unit": 0.0, "site_moments_μB": {"Fe": [3.56, -3.56], "Cl3": [0.04, -0.04]}, "list_of_orders": [{"order": "the ground state's order (spins opposed in all of the Fe–Fe pairs at 4.62 Å, all at 4.76 Å, none at 6.05 Å and all at 7.45 Å)", "energy_meV_per_magnetic_atom": -18.8}, {"order": "spins opposed in all of the Fe–Fe pairs at 4.62 Å, all at 4.76 Å, none at 6.05 Å and none at 7.45 Å", "energy_meV_per_magnetic_atom": -18.6}, {"order": "spins opposed in none of the Fe–Fe pairs at 4.62 Å, all at 4.76 Å, all at 6.05 Å and all at 7.45 Å", "energy_meV_per_magnetic_atom": -11.0}, {"order": "spins opposed in none of the Fe–Fe pairs at 4.62 Å, all at 4.76 Å, all at 6.05 Å and none at 7.45 Å", "energy_meV_per_magnetic_atom": -10.8}, {"order": "parallel spins", "energy_meV_per_magnetic_atom": 0}]}, "structure": {"cell": {"a": 6.053, "b": 6.176, "c": 8.775, "beta": 103.57}, "sites": [["K", "2a", 0.2078, 0, 0.445], ["Li", "2a", 0.2086, 0.8681, 0.8837], ["Fe", "2a", 0.2949, 0.3617, 0.1061], ["Cl", "2a", 0.0208, 0.0271, 0.0881], ["Cl", "2a", 0.1185, 0.494, 0.3198], ["Cl", "2a", 0.4131, 0.6859, 0.7062], ["Cl", "2a", 0.4599, 0.1871, 0.8916]], "relaxed_in": "r²SCAN+U+rVV10 (U = 2.5 eV on Fe)", "starting_structure": "a calculated one from the Alexandria database"}, "ground_state": {"method": "r²SCAN+U+rVV10", "program": "dft", "energy_above_hull_meV_per_atom": 67}, "notes_on_the_results": {"notes": ["By their coarse meshes of k-points, the list's energies can be several meV off.", "The crystal's relaxation began in space group P2_1/m with 14 atoms in the primitive cell, and didn't keep that symmetry.", "Spins are opposed in all of the Fe–Fe pairs at 4.62 Å and in all at 4.76 Å. The spins form alternating (010) layers, 3.1 Å apart.", "This is the lowest state found from 16 collinear starts. The list's distances and energies, per Fe, are from rougher runs with fewer k-points, on the structure relaxed from parallel spins. With the full k-points, and relaxed only where that promised a gain, this state lies 18.8 meV per Fe below parallel spins. Relaxing this order promised next to no gain, so its structure is the one to which the parallel start relaxed. The list leaves out further states, from −10.0 up.", "The electrons with a U may settle in several states, and this is the lowest that a search found in this cell. The orbitals with a U have less symmetry than the starting structure, and the atoms were free to follow. A run that starts from free atoms' orbitals, with high parallel spins, ends instead in another insulating state. Before DFT's relaxation, which may have begun from a structure that a learned potential had relaxed, that lies 4 meV per atom above the lowest state that a search of the orbitals finds."]}}